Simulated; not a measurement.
{"formula": "Mg3FePt4", "space_group": "P4/mmm", "property": "magnetic ground state among collinear orders", "method": {"name": "r²SCAN", "program": "dft", "known_error": "On metals of V to Ni other than oxides and halides in our tests, it told rightly whether a magnet has a net moment or is an antiferromagnet in 82 of 96, made strong magnets' net moments 14% too large on average, and gave moments to 13 of 22 that have no magnetic order. Its competing phases and elements may have used any of our builds. Put on one zero, their energies agreed within 0.13 meV per atom in nine of ten, but about one magnetic run in fifty ended in another state."}, "notes": ["The moments are spins alone, and a site's is that within a sphere whose radius is about 0.4 of its atom's shortest bond.", "A label such as Pt2 counts that element's sites, in the structure's order.", "The values with spin–orbit coupling rest on a further run, with no atom moved and the spins started along c. All the others leave it out.", "r²SCAN puts the magnetic metals Cr, Fe and Co too low in energy beside many of their compounds, so one that has been made can seem unstable, most of all where that element is among its competing phases.", "Plain r²SCAN's moments in the antiferromagnetic metals that we tested were about right where the measured ones are large, but 1 to 2 μB too high where those are about 2 μB or less. Plain r²SCAN also gives moments, small or large, to many metals that have no magnetic order."], "caution": "Some of these results are doubtful; see the notes after them.", "values": {"magnetic_order": "antiferromagnetic", "kind_of_order_is_decided_in_this_method": true, "net_moment_μB_per_formula_unit": 0.0, "site_moments_μB": {"Fe": [3.43, -3.43], "Pt2": [0.28, -0.28]}, "with_spin_orbit": {"sizes_of_spin_moments_μB": {"Fe": 3.41, "Pt": {"from": 0.0, "to": 0.27}}}, "without_it_on_the_same_k_points": {"sizes_of_spin_moments_μB": {"Fe": 3.42, "Pt": {"from": 0.0, "to": 0.28}}}, "list_of_orders": [{"order": "the ground state's order (spins opposed in none of the Fe–Fe pairs at 2.92 Å and all at 14.19 Å)", "energy_meV_per_magnetic_atom": -8.1}, {"order": "parallel spins", "energy_meV_per_magnetic_atom": 0}, {"order": "spins opposed in half of the Fe–Fe pairs at 2.92 Å and all at 14.19 Å", "energy_meV_per_magnetic_atom": 32}, {"order": "spins opposed in half of the Fe–Fe pairs at 2.92 Å and none at 14.19 Å", "energy_meV_per_magnetic_atom": 37}, {"order": "spins opposed in all of the Fe–Fe pairs at 2.92 Å and all at 14.19 Å", "energy_meV_per_magnetic_atom": 54}]}, "structure": {"cell": {"a": 2.924, "c": 14.191}, "sites": [["Mg", "1a", 0, 0, 0], ["Mg", "2g", 0, 0, 0.2529], ["Fe", "1b", 0, 0, 0.5], ["Pt", "2h", 0.5, 0.5, 0.1264], ["Pt", "2h", 0.5, 0.5, 0.385]], "relaxed_in": "r²SCAN", "starting_structure": "a calculated one from the Alexandria database"}, "ground_state": {"method": "r²SCAN", "program": "dft", "energy_above_hull_meV_per_atom": 19}, "notes_on_the_results": {"notes": ["By their coarse meshes of k-points, the list's energies can be several meV off.", "Spins are parallel out to 13.08 Å, and opposed in all of the Fe–Fe pairs at 14.19 Å and in all at 14.49 Å. The spins form alternating (001) layers, 14.2 Å apart.", "This is the lowest state found from nine collinear starts. The list's distances and energies, per Fe, are from rougher runs with fewer k-points, on the structure relaxed from parallel spins. With the full k-points, and relaxed only where that promised a gain, this state lies 6.0 meV per Fe below parallel spins. Relaxing this order promised next to no gain, so its structure is the one to which the parallel start relaxed. The list leaves out further states, from +72 up."]}}